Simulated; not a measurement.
{"formula": "KLiHg2Br6", "space_group": "R-3", "property": "electric field gradients and quadrupole couplings", "method": {"name": "r²SCAN+rVV10", "program": "dft", "known_error": "These runs use's own PAW data, which differ from the ground state's."}, "notes": ["The gradients are for atoms at rest. Vzz is the tensor's principal value of largest size. A coupling is the size of eQVzz/h, for the isotope's tabulated quadrupole moment Q (Stone, IAEA, INDC(NDS)-0833, 2021).", "Spin–orbit coupling is left out, which can move the gradients at and beside Hg. In our tests it moved some heavy elements' by next to nothing, and Bi's in Bi₂Se₃ by over half.", "We haven't compared a gradient at Hg with measurement, so the known error doesn't cover it.", "The remaining notes are on the crystal's structure and ground state.", "The gap of a halide in r²SCAN+rVV10 is typically 25 to 35% too narrow, by our tests."], "structure": {"cell": {"a": 7.362, "c": 20.054}, "sites": [["K", "3a", 0, 0, 0], ["Li", "3b", 0, 0, 0.5], ["Hg", "6c", 0, 0, 0.2427], ["Br", "18f", 0.0061, 0.3013, 0.4214]], "relaxed_in": "r²SCAN+rVV10", "starting_structure": "a calculated one from the Alexandria database"}, "values": {"sites": {"K": {"Vzz_1e21_V_per_m2": 0.15, "asymmetry": 0.0, "isotope": "39K", "quadrupole_coupling_size_MHz": 0.219, "highest_NQR_line_MHz": 0.11}, "Li": {"Vzz_1e21_V_per_m2": 0.007, "asymmetry": 0.0, "isotope": "7Li", "quadrupole_coupling_size_MHz": 0.0064, "highest_NQR_line_MHz": 0.0032}, "Hg": {"Vzz_1e21_V_per_m2": 53.1, "asymmetry": 0.0, "Vzz_axis": "along c", "isotope": "201Hg", "quadrupole_coupling_size_MHz": 497, "highest_NQR_line_MHz": 248}, "Br": {"Vzz_1e21_V_per_m2": 37.0, "asymmetry": 0.17, "isotope": "79Br", "quadrupole_coupling_size_MHz": 276, "highest_NQR_line_MHz": 139}}}, "ground_state": {"method": "r²SCAN+rVV10", "program": "dft", "energy_above_hull_meV_per_atom": 59, "magnetic_order": "none"}, "run_times": {"this_property": ["r²SCAN+rVV10 single point with electric field gradients (10 atoms, 5×5×5 k-mesh): 21 s on 4 vCPUs (Intel Xeon)."]}}